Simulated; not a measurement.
{"formula": "CsCaCl3", "space_group": "Pm-3m", "property": "relaxed structure and ground state", "method": {"name": "r²SCAN", "program": "dft", "in_general": "The crystal is relaxed with density functional theory in a plane-wave PAW code, using r²SCAN, a meta-GGA functional, with spin. DFT starts from a learned potential's guess (PET-MAD or PET-OMat) where that lies near the starting structure, and from the starting structure too where the guess goes far. A few collinear magnetic orders are tried wherever a moment survives, and the relaxation keeps the starting symmetry unless such an order lowers it. All this is at 0 K, for perfectly ordered crystals, without zero-point energy, spin–orbit coupling, a Hubbard U or long-range dispersion forces."}, "values": {"volume_Å3_per_atom": 31.62, "density_g_per_cm3": 2.93, "formation_energy_eV_per_atom": -2.623, "cohesive_energy_eV_per_atom": 3.95, "band_gap_eV": 6.14, "least_direct_gap_eV": 6.36, "magnetic_order": "none"}, "structure": {"cell": {"a": 5.407}, "sites": [["Cs", "1a", 0, 0, 0], ["Ca", "1b", 0.5, 0.5, 0.5], ["Cl", "3c", 0, 0.5, 0.5]], "relaxed_in": "r²SCAN", "starting_structure": "the ideal cubic perovskite, at the Materials Project's calculated volume", "before_relaxation": {"space_group": "Pm-3m", "cell": {"a": 5.418}, "sites": [["Cs", "1a", 0, 0, 0], ["Ca", "1b", 0.5, 0.5, 0.5], ["Cl", "3c", 0, 0.5, 0.5]]}}, "notes_on_the_results": {"notes": ["Relaxed CsCaCl₃: space group Pm-3m, 5 atoms in the primitive cell, 31.62 Å³ per atom, 2.93 g/cm³", "Neighbours: Cs has 12 Cl at 3.82 Å [CsCl₁₂ cuboctahedron]. Ca has 6 Cl at 2.70 Å [CaCl₆ octahedron]. Cl has 2 Ca at 2.70 Å (180° apart) and 4 Cs at 3.82 Å.", "Formation energy: −2.623 eV per atom, from bcc Cs (space group Im-3m), fcc Ca (space group Fm-3m) and Cl₂ molecules.", "Magnetism: no moments survive from a start with parallel spins.", "Band gap (r²SCAN): 6.14 eV, indirect, from R to Γ. The least direct gap is 6.36 eV, at Γ."]}, "run_times": {"this_calculation": ["The learned potential PET-MAD, first guess at the structure, which DFT may not use (5 atoms): 10 s on 4 vCPUs (AMD EPYC).", "r²SCAN single point, 2 runs (5 atoms): 5 s (54 k-points, spin-polarised) and 9 s (256 k-points) on 4 vCPUs (AMD EPYC).", "r²SCAN relaxation (5 atoms, 54 k-points, 3 steps): 9 s on 4 vCPUs (AMD EPYC).", "r²SCAN single point with band energies, 2 runs (5 atoms, 54 k-points): 4 s (bands at 10 k-points) and 9 s (bands at 36 k-points) on 4 vCPUs.", "Together these used 3.1 vCPU-minutes."]}}